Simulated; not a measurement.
{"formula": "CsY(SeO3)2", "space_group": "Pa-3", "property": "spin–orbit splittings at the band edges", "method": {"name": "r²SCAN with spin–orbit coupling", "program": "dft", "known_error": "In our tests on 11 semiconductors with no atom heavier than tellurium, r²SCAN's split-off energies were typically 5% under the measured ones (in Carrier and Wei, arXiv:cond-mat/0403409), while its gaps are usually too narrow, and its spin splittings have had only one test against measurement (Sakano et al., arXiv:1205.3005)."}, "notes": ["The bands, and so the gap, were made self-consistent with spin–orbit coupling, with no atom moved.", "The crystal has an inversion, which with time reversal keeps every level twofold, so no band's spins are split.", "The remaining notes are on the crystal's structure and ground state.", "The gap in r²SCAN is typically 20 to 30% too narrow, by our tests."], "values": {"r²SCAN_gap_without_the_coupling_eV": 4.61, "r²SCAN_gap_with_the_coupling_eV": 4.55, "valence_top_at": "Γ", "conduction_bottom_at": "Γ", "valence_spin_splitting_meV": 0, "valence_spin_splitting_coefficient_α_eV_Å": 0, "conduction_split_off_energy_eV": 0.091, "conduction_spin_splitting_meV": 0, "conduction_spin_splitting_coefficient_α_eV_Å": 0}, "structure": {"cell": {"a": 8.857}, "sites": [["Cs", "4a", 0, 0, 0], ["Y", "4b", 0.5, 0.5, 0.5], ["Se", "8c", 0.2379, 0.2379, 0.2379], ["O", "24d", 0.0821, 0.1796, 0.6614]], "relaxed_in": "r²SCAN", "starting_structure": "a measured one from the Crystallography Open Database"}, "ground_state": {"method": "r²SCAN", "program": "dft", "energy_above_hull_meV_per_atom": 0, "magnetic_order": "none"}, "notes_on_the_results": {"notes": ["Without the coupling, the conduction edge at Γ is a threefold level. With it, the edge there is twofold, counting spins, and a fourfold level lies 91 meV higher, which is the split-off energy.", "Without the coupling, the valence edge isn't a threefold level that lies clear of the other bands, so it gets no split-off energy."]}, "run_times": {"this_property": ["r²SCAN+SOC single point with band energies (40 atoms, 3×3×3 k-mesh, with a search for the band edges over many further k-points): 19 s on 16 vCPUs (AMD EPYC)."]}}